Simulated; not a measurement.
{"formula": "LiCuO", "space_group": "I4/mmm", "property": "point defect", "of": {"defect": "Mg on Li's site"}, "method": {"name": "HSE06 supercell at one k-point, with the atoms held where r²SCAN left them after a search in PBEsol, and corrected for its size", "program": "VASP 6.6.1, with our DFT code for the band gap and the permittivities, and pydefect 0.10.1 for the correction"}, "notes": ["Charges from +1 to −1 were calculated, in a supercell of 96 atoms whose images lie 11.4 Å apart. There, at one mean-value k-point, away from Γ, VASP relaxed ten defect structures with PBEsol, and then, with r²SCAN, the best at each charge that the defect held. A relaxation stops, often at its first step in the second functional, once it is predicted to gain under 4 meV more in the first or 8 meV in the second, and that gain is counted. One that runs out of steps may have up to 50 meV left. The size correction (after Kumagai and Oba) uses a static permittivity of 6.4 to 8.6 by axis.", "Only the nearest neighbours are listed, so longer bonds may be left out.", "The remaining notes are on the crystal's structure and ground state.", "r²SCAN puts Cu's and Ag's filled d levels too high, so such a compound's gap is typically 0.8 to 1.5 eV too narrow, and can close."], "caution": "Some of these results are doubtful; see the notes after them.", "values": {"host_band_gap_eV": 2.29, "stable_charges": [1, 0], "transition_levels": [{"charges": "+1/0", "above_valence_band_eV": null, "below_conduction_band_eV": null}]}, "structure": {"cell": {"a": 8.394, "c": 3.824}, "sites": [["Li", "8i", 0.3518, 0, 0], ["Cu", "8h", 0.3412, 0.3412, 0], ["O", "8j", 0.1904, 0.5, 0]], "relaxed_in": "r²SCAN", "starting_structure": "a measured one from the Crystallography Open Database"}, "ground_state": {"method": "r²SCAN", "program": "our DFT code", "energy_above_hull_meV_per_atom": 0, "magnetic_order": "none"}, "notes_on_the_results": {"notes": ["VASP then ran HSE06 on three of the defect's structures and on the perfect cell, with the atoms held. Those are the states that were stable in r²SCAN or might become so, and the hybrid hasn't tested any other charge. The valence-band top is the perfect cell's highest level, moved by r²SCAN's step from its k-point to the true top, and the gap of 2.3 eV is HSE06's by our DFT code.", "A carrier is widely spread in the hybrid. In so small a cell its exchange with itself and the size correction then make its level too deep, so that isn't settled.", "As the Fermi level rises through the gap, the defect's charge goes from +1 to 0. (+1/0) isn't settled, and came out 2.08 eV above the valence-band top and 0.21 eV below the conduction-band bottom. No negative state was found to be stable in the gap (though the crossing (0/−1) lies only 0.35 eV inside the conduction band).", "Counting from the valence-band top, the study from r²SCAN's energies, in the same gap, has (+1/0) at 2.13 eV.", "At a charge of +1, it has 4 O at 1.96 to 2.00 Å, where Li had 4 O at 1.94 to 2.03 Å. At a charge of 0, with one unpaired electron, it has 4 O at 1.98 to 2.05 Å, where Li had 4 O at 1.94 to 2.03 Å.", "At a charge of 0 a carrier has a wide orbital, which in so small a cell gains up to 0.12 eV too much by exchange with itself, so it may be bound that much less.", "At a charge of −1 the extra electrons spread widely from each of the search's usual starting structures that settled in PBEsol, whose conduction band lies too low. So four distorted starting structures were relaxed again at a k-point where that band lies 0.24 eV higher. None gave a settled structure with those electrons localised in the gap. A DX centre isn't ruled out."], "on_the_method": {"known_error": "Twenty donors' levels were 0.13 eV from measured ones on average, but the eight deeper than 0.1 eV were 0.3 off and the worst 1.2."}}, "run_times": {"this_property": ["Our DFT code, r²SCAN single point (12 atoms, 81 k-points): 9 s on 4 vCPUs (AMD EPYC).", "Our DFT code, HSE06 single point with band energies (12 atoms, 192 k-points, bands at 2 k-points): 51 s on 16 vCPUs (AMD EPYC).", "Our DFT code, r²SCAN single point with band energies (12 atoms, 192 k-points, bands at 4 k-points): 8 s on 4 vCPUs (AMD EPYC).", "Our DFT code, r²SCAN DFPT Γ-point phonons, permittivity and Born charges with their ground state (12 atoms, 160 k-points, further k-points of its own for the field's response): 24 s on 16 vCPUs (AMD EPYC).", "pydefect, finite-size charge corrections, 12 runs: 2 to 3 s each on 4 vCPUs (AMD EPYC), summing to 34 s.", "Its runs, timed or not, include those on the perfect crystal, and the semilocal search for the defect's structures."]}}